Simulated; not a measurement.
{"formula": "Rb2BaO2", "space_group": "P-3m1", "property": "spin–orbit splittings at the band edges", "method": {"name": "r²SCAN with spin–orbit coupling", "program": "dft", "known_error": "In our tests on 11 semiconductors with no atom heavier than tellurium, r²SCAN's split-off energies were typically 5% under the measured ones (in Carrier and Wei, arXiv:cond-mat/0403409), while its gaps are usually too narrow, and its spin splittings have had only one test against measurement (Sakano et al., arXiv:1205.3005)."}, "notes": ["The bands, and so the gap, were made self-consistent with spin–orbit coupling, with no atom moved.", "The crystal has an inversion, which with time reversal keeps every level twofold, so no band's spins are split.", "The remaining notes are on the crystal's structure and ground state.", "The gap in r²SCAN+rVV10 is typically 20 to 30% too narrow, by our tests."], "caution": "The crystal's structure or ground state is in some doubt; see the notes after the results.", "values": {"r²SCAN_gap_without_the_coupling_eV": 1.66, "r²SCAN_gap_with_the_coupling_eV": 1.65, "valence_top_at": "M", "conduction_bottom_at": "Γ", "valence_spin_splitting_meV": 0, "valence_spin_splitting_coefficient_α_eV_Å": 0, "conduction_spin_splitting_meV": 0, "conduction_spin_splitting_coefficient_α_eV_Å": 0}, "structure": {"cell": {"a": 4.031, "c": 8.594}, "sites": [["Rb", "2d", "1/3", "2/3", 0.3347], ["Ba", "1a", 0, 0, 0], ["O", "2d", "1/3", "2/3", 0.8221]], "relaxed_in": "r²SCAN+rVV10", "starting_structure": "a calculated one from the Alexandria database"}, "ground_state": {"method": "r²SCAN+rVV10", "program": "dft", "energy_above_hull_meV_per_atom": 48, "magnetic_order": "none"}, "notes_on_the_results": {"notes": ["Without the coupling, neither edge is a threefold level that lies clear of the other bands, so no split-off energy is given.", "The remaining notes are on the crystal's structure and ground state.", "The crystal's relaxation moved far from the starting structure.", "The crystal's relaxation began in space group C2/m with 5 atoms in the primitive cell, and ended within 0.03 Å of the higher symmetry of space group P-3m1.", "Another structure of this formula, one from Alexandria in space group P2_1/c, lies 14 meV per atom below the crystal."]}, "run_times": {"this_property": ["r²SCAN single point, 2 runs (5 atoms): 6 s (72 k-points) and 8 s (405 k-points) on 4 vCPUs (Intel Xeon).", "r²SCAN single point with band energies, 2 runs (5 atoms, 72 k-points): 6 s (bands at 18 k-points) and 7 s (bands at 82 k-points) on 4 vCPUs (Intel Xeon).", "r²SCAN+SOC single point with band energies (5 atoms, 72 k-points, with a search for the band edges over many further k-points): 11 s on 16 vCPUs (Intel Xeon).", "Together these used 4.7 vCPU-minutes."]}}